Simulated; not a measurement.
{"series": "The coherent twin boundary on (1 1 1) in zinc-blende crystals", "what_changes": "the crystal", "about": "These values are gathered from the members' own records, and the series may have further members that aren't given here. A pair of members is compared in the methods that have both. The methods disagree on it if two put it in opposite orders, each by more than any stated margin, and it's otherwise too close to tell if one is within that margin. Signs are counted likewise. A percentage is null where the mean size is within the margin. Agreement between methods doesn't show that they're right.", "quantities": [{"quantity": "the fault's energy, in mJ/m²", "methods_and_checks": ["r²SCAN relaxed a member in the DFT code, with plane waves and PAW, and any other functional is a single point on that structure, scaled to its own volume but for HSE06 and TASK. Against measured intrinsic, I2 and single Shockley faults in 20 semiconductors, the median error was 10% (6 mJ/m²) in r²SCAN, 11% in HSE06, 18% in PBEsol and 29% in LDA. r²SCAN missed by a factor of 1.7 to 4.6 in ZnO, where it was low, and in GaN, InN, BeO, ZnS and ZnSe, where it was high. Other stackings' energies weren't checked."], "members": [{"member": "BeSe", "r2SCAN": 17.6, "HSE06": 16.6, "PBEsol": 10.7, "LDA": 11.2}, {"member": "BeTe", "r2SCAN": 11.7, "HSE06": 11.5, "PBEsol": 5.0, "LDA": 5.0}, {"member": "BN", "r2SCAN": 93.8, "HSE06": 95.0, "PBEsol": 77.2, "LDA": 83.6}, {"member": "BP", "r2SCAN": 18.9, "HSE06": 20.8, "PBEsol": -1.1, "LDA": -0.6}, {"member": "BAs", "r2SCAN": 15.9, "HSE06": 14.4, "PBEsol": -0.3, "LDA": -1.0}, {"member": "AlN", "r2SCAN": -83.7, "HSE06": -91.8, "PBEsol": -77.2, "LDA": -79.3}, {"member": "AlP", "r2SCAN": 9.3, "HSE06": 7.7, "PBEsol": 3.1, "LDA": 3.8}, {"member": "AlAs", "r2SCAN": 12.0, "HSE06": 10.3, "PBEsol": 7.1, "LDA": 7.6}, {"member": "AlSb", "r2SCAN": 13.2, "HSE06": 12.3, "PBEsol": 9.2, "LDA": 9.6}, {"member": "SiC", "r2SCAN": -2.2, "HSE06": -6.4, "PBEsol": -14.0, "LDA": -13.2}, {"member": "ZnS", "r2SCAN": 5.9, "HSE06": 2.5, "PBEsol": 6.0, "LDA": 7.6}, {"member": "ZnSe", "r2SCAN": 9.2, "HSE06": 6.4, "PBEsol": 9.5, "LDA": 11.0}, {"member": "ZnTe", "r2SCAN": 11.0, "HSE06": 8.6, "PBEsol": 10.4, "LDA": 11.4}, {"member": "GaN", "r2SCAN": -27.3, "HSE06": -35.9, "PBEsol": -23.9, "LDA": -23.2}, {"member": "GaP", "r2SCAN": 21.1, "HSE06": 17.5, "PBEsol": 16.2, "LDA": 17.0}, {"member": "GaAs", "r2SCAN": 25.1, "HSE06": 21.4, "PBEsol": 22.6, "LDA": 23.7}, {"member": "GaSb", "r2SCAN": 22.8, "HSE06": 20.4, "PBEsol": 21.0, "LDA": 21.7}, {"member": "CdS", "r2SCAN": -5.8, "HSE06": -5.7, "PBEsol": -3.5, "LDA": -2.3}, {"member": "CdSe", "r2SCAN": -0.6, "HSE06": -0.5, "PBEsol": 1.6, "LDA": 3.0}, {"member": "CdTe", "r2SCAN": 4.6, "HSE06": 4.6, "PBEsol": 5.9, "LDA": 7.1}, {"member": "InP", "r2SCAN": 9.4, "HSE06": 8.0, "PBEsol": 9.1, "LDA": 10.4}, {"member": "InAs", "r2SCAN": 14.6, "HSE06": 13.0, "PBEsol": 15.6, "LDA": 17.1}, {"member": "InSb", "note": "In HSE06 the DFT code warned of gap_may_close. That is a numerical caution on a cell with little or no gap, and not a finding.", "r2SCAN": 16.7, "HSE06": 15.5, "PBEsol": 17.0, "LDA": 18.2}], "agreement": {"margin": 2.0, "all methods": {"on_each_member's_sign": {"agree": 20, "disagree": 0, "too_close_to_tell": 3}, "on_each_pair's_order": {"agree": 175, "disagree": 35, "too_close_to_tell": 43}}, "HSE06 against r2SCAN": {"on_each_member's_sign": {"agree": 22, "disagree": 0, "too_close_to_tell": 1}, "on_each_pair's_order": {"agree": 224, "disagree": 1, "too_close_to_tell": 28}, "mean_difference": -2.04, "mean_absolute_difference_as_percent_of_the_mean_size": 11.8, "mean_absolute_difference_in_changes_between_members_as_percent_of_their_mean_size": 10.5}, "PBEsol against r2SCAN": {"on_each_member's_sign": {"agree": 20, "disagree": 0, "too_close_to_tell": 3}, "on_each_pair's_order": {"agree": 185, "disagree": 28, "too_close_to_tell": 40}, "mean_difference": -3.74, "mean_absolute_difference_as_percent_of_the_mean_size": 26.7, "mean_absolute_difference_in_changes_between_members_as_percent_of_their_mean_size": 29.4}, "LDA against r2SCAN": {"on_each_member's_sign": {"agree": 20, "disagree": 0, "too_close_to_tell": 3}, "on_each_pair's_order": {"agree": 181, "disagree": 32, "too_close_to_tell": 40}, "mean_difference": -2.77, "mean_absolute_difference_as_percent_of_the_mean_size": 26.0, "mean_absolute_difference_in_changes_between_members_as_percent_of_their_mean_size": 28.4}}}, {"quantity": "the narrowing of the gap in the repeated cell, in eV", "methods_and_checks": ["Repeating the fault confines an edge that it doesn't bind, which lessens a narrowing or makes it negative. A lone fault has no such part. r²SCAN relaxed a member in the DFT code, with plane waves and PAW, and any other functional is a single point on that structure, scaled to its own volume but for HSE06 and TASK. Against 12 measured falls of an exciton's energy at stacking faults, HSE06's narrowing had a median error of 23% (0.03 eV). It was within 15% for six of seven faults in 4H-SiC and 78% too large for the (4,1) fault, and 31 to 52% too small in GaN, ZnO and GaAs. Other boundaries' levels weren't checked. Cells half as long again moved five narrowings by 0.02 eV (14%) on average, and more than doubled 3C-SiC's, which is polar."], "members": [{"member": "BeSe", "HSE06": -0.044, "r2SCAN": -0.043, "TASK": -0.045}, {"member": "BeTe", "HSE06": -0.039, "r2SCAN": -0.038, "TASK": -0.039}, {"member": "BN", "HSE06": -0.045, "r2SCAN": -0.044, "TASK": -0.047}, {"member": "BP", "HSE06": -0.032, "r2SCAN": -0.032, "TASK": -0.036}, {"member": "BAs", "HSE06": -0.026, "r2SCAN": -0.024, "TASK": -0.027}, {"member": "AlN", "HSE06": 0.003, "r2SCAN": 0.007, "TASK": 0.016}, {"member": "AlP", "HSE06": -0.043, "r2SCAN": -0.043, "TASK": -0.047}, {"member": "AlAs", "HSE06": -0.038, "r2SCAN": -0.037, "TASK": -0.042}, {"member": "AlSb", "HSE06": 0.006, "r2SCAN": 0.009, "TASK": -0.012}, {"member": "SiC", "HSE06": -0.05, "r2SCAN": -0.05, "TASK": -0.051}, {"member": "ZnS", "HSE06": -0.005, "r2SCAN": -0.005, "TASK": -0.008}, {"member": "ZnSe", "HSE06": -0.003, "r2SCAN": -0.003, "TASK": -0.005}, {"member": "ZnTe", "HSE06": -0.002, "r2SCAN": -0.001, "TASK": -0.002}, {"member": "GaN", "HSE06": -0.006, "r2SCAN": -0.006, "TASK": -0.006}, {"member": "GaP", "HSE06": 0.003, "r2SCAN": 0.013, "TASK": 0.006}, {"member": "GaAs", "HSE06": 0.001, "r2SCAN": 0.003, "TASK": 0.002}, {"member": "GaSb", "HSE06": -0.006, "r2SCAN": 0.003, "TASK": 0.002}, {"member": "CdS", "HSE06": -0.007, "r2SCAN": -0.007, "TASK": -0.008}, {"member": "CdSe", "HSE06": -0.006, "r2SCAN": -0.005, "TASK": -0.006}, {"member": "CdTe", "HSE06": -0.004, "r2SCAN": -0.004, "TASK": -0.005}, {"member": "InP", "HSE06": -0.006, "r2SCAN": -0.005, "TASK": -0.006}, {"member": "InAs", "HSE06": -0.011, "r2SCAN": -0.004, "TASK": -0.006}, {"member": "InSb", "note": "In HSE06 the DFT code warned of gap_may_close. That is a numerical caution on a cell with little or no gap, and not a finding.", "HSE06": -0.01, "TASK": -0.003}], "agreement": {"margin": 0.01, "all methods": {"on_each_member's_sign": {"agree": 8, "disagree": 0, "too_close_to_tell": 15}, "on_each_pair's_order": {"agree": 133, "disagree": 1, "too_close_to_tell": 119}}, "TASK against HSE06": {"on_each_member's_sign": {"agree": 8, "disagree": 0, "too_close_to_tell": 15}, "on_each_pair's_order": {"agree": 133, "disagree": 1, "too_close_to_tell": 119}, "mean_difference": -0.000217, "mean_absolute_difference_as_percent_of_the_mean_size": 19.9, "mean_absolute_difference_in_changes_between_members_as_percent_of_their_mean_size": 27.5}, "r2SCAN against HSE06": {"on_each_member's_sign": {"agree": 8, "disagree": 0, "too_close_to_tell": 14}, "on_each_pair's_order": {"agree": 132, "disagree": 0, "too_close_to_tell": 99}, "mean_difference": 0.002, "mean_absolute_difference_as_percent_of_the_mean_size": 11.4, "mean_absolute_difference_in_changes_between_members_as_percent_of_their_mean_size": 13.3}}}]}